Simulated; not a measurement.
{"formula": "Mg4In3", "space_group": "P6_3/m", "property": "Bader charges", "method": {"name": "r²SCAN, with Bader's analysis of the density", "program": "our DFT code", "known_error": "In our tests on over 100 crystals, our DFT code's and VASP's mean charges of an element differed by 0.01 e in the median, and by about 0.3 e at most, in perchlorates, where our DFT code's match a calculation with all the electrons."}, "notes": ["Sites are numbered by element in the order of the structure's list, and are given only where an element's atoms differ by 0.05 e or more.", "A Bader charge is not an oxidation state: in a salt it's usually smaller, and in an alloy it also counts how the atoms share the space.", "Our own script averages the atoms' charges, and gives any maximum of the density on a bond between two like atoms of a non-metal or metalloid to those atoms.", "Electrons between the atoms, as in an electride, count as an atom's unless the density has a maximum there."], "values": {"mean_charges_e": {"Mg": 1.2, "In": -1.6}, "charges_of_unlike_sites_e": {"Mg1": 1.35, "Mg2": 1.15}, "mean_basin_volumes_Å3": {"Mg": 10.5, "In": 39.7}}, "structure": {"cell": {"a": 8.453, "c": 5.204}, "sites": [["Mg", "2c", "1/3", "2/3", 0.25], ["Mg", "6h", 0.037, 0.2336, 0.25], ["In", "6h", 0.4626, 0.3749, 0.25]], "relaxed_in": "r²SCAN", "starting_structure": "a calculated one from the Open Quantum Materials Database"}, "ground_state": {"method": "r²SCAN", "program": "our DFT code", "energy_above_hull_meV_per_atom": 44, "magnetic_order": "none"}, "notes_on_the_results": {"notes": ["The remaining notes are on the crystal's structure and ground state.", "Another structure of this formula, one from Alexandria in space group Immm, lies 36 meV per atom below the crystal."]}, "run_times": {"this_property": ["Our DFT code, r²SCAN single point with Bader charges (14 atoms, 360 k-points): 13 s on 16 vCPUs (Intel Xeon)."]}}